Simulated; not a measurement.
{"formula": "TmZn", "space_group": "Pm-3m", "property": "the elastic constants, and the bulk, shear and Young's moduli", "method": {"name": "small strains, starting from the crystal as relaxed in revPBE", "program": "our DFT code", "run_in": "revPBE", "as_run": ["Our DFT code strained the relaxed crystal, in revPBE."], "in_general": "The cell is strained slightly along each independent direction, its atoms are relaxed, and the elastic constants are read from the stresses, in the ground state's own method and magnetic order. The moduli are Hill's means for a dense polycrystal at 0 K. They say how a perfect crystal gives at first, and nothing of when it yields or breaks. Our DFT code, VASP or ABINIT gives the forces and stresses, and our own scripts fit the constants to them. Outside our DFT code they also relax the atoms, and they correct VASP's stress for its cutoff.", "caveats": ["Our PAW files hold the 4f electrons of Tm in the core, as those of a trivalent ion, so its 4f moments and levels are left out unless a method treats that shell by name."]}, "notes": ["Our DFT code strained the relaxed crystal, in revPBE."], "values": {"bulk_modulus_in_GPa": 61, "shear_modulus_in_GPa": 35, "Young's_modulus_in_GPa": 88}, "structure": {"cell": {"a": 3.553}, "sites": [["Tm", "1a", 0, 0, 0], ["Zn", "1b", 0.5, 0.5, 0.5]], "relaxed_in": "revPBE", "starting_structure": "a measured one from the Crystallography Open Database"}, "notes_on_the_results": {"notes": ["Elastic constants in GPa (atoms relaxed under strains of about 2%): C₁₁ = 91.7, C₁₂ = 46.3, C₄₄ = 46.3.", "A polycrystal, by Hill's mean: bulk modulus 61.5 GPa, shear modulus 34.8 GPa, Young's modulus 87.8 GPa, Poisson's ratio 0.26."]}, "run_times": {"this_calculation": ["Our DFT code, revPBE relaxation in a fixed cell for the elastic constants, 2 runs (2 atoms, 23×23×23 k-mesh, 1 step): 14 to 19 s each on 16 vCPUs."]}}